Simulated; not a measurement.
{"material": "amorphous Si₆₆Zr₂₃Zn₁₁ oxide", "family": "silicate glasses and oxynitrides", "design": {"base": "Si", "second": "Zn", "second_percent": 11, "third": "Zr", "third_percent": 23, "fourth": null, "fourth_percent": 0, "nitrogen": 0}, "nominal_atomic_percent": {"O": 65.4, "Si": 22.84, "Zn": 3.81, "Zr": 7.96}, "method": "One cell of this glass, which learned potentials quenched from the melt and DFT then relaxed. One cell's values scatter about the glass's. Springs kept the hot anions from pairing. So fast a quench leaves more disorder than a real glass has, and the composition may really crystallise or unmix. VASP then calculated the cells in r²SCAN+rVV10 at one k-point, without spin. A cell counts as relaxed if no force is over 0.15 eV/Å. A learned potential proposes how the ions follow a strain or a field, and directions in which it slides are pinned. That can leave one cell's modulus a fifth too high. The moduli are Voigt's averages, an upper bound. Neighbours are counted within 1.32 times the cation's usual distance to its three nearest anions, and their means are over the cations. The mean bond length averages each kind of bond's median. The formation energy is from the elements' crystals and molecules, whose runs had their own cutoff and k-meshes, with no correction. The electrons' responses are plain r²SCAN's. The spectrum is of independent electrons on a finer mesh, with the empty bands raised by HSE06's shift. Tauc's line is fitted where α is 30,000 to 200,000 per cm, and no gap is given where it ends well below the cells' lowest transitions. The index is at 633 nm, from ε∞ in a finite field, with that spectrum's dispersion.", "check_against_measurements": {"summary": "Against measurements on dense films and bulk glasses of oxides and oxynitrides, this method's mean error, and its root-mean-square error in a change, were: density 1% low and 5% (45 cases); Young's modulus 18% low and 21% (29 cases); index 1% high and 3% (34 cases); dielectric constant κ 3% low and 37% (76 cases); Tauc gap 13% low and 23% (31 cases, and 1 with no value). Over amorphous materials of all sorts, they were 1% high and 2% for 50 bond lengths, and 1% high and 13% for 53 coordination numbers. No formation energy or thermal conductivity was compared.", "properties": {"density": {"bar": "met", "least_change_taken_as_resolved": "12%"}, "Young's modulus": {"bar": "missed, with an error in a change of 21% (23% among films), against a bar of 11% and 64% for predicting no change", "least_change_taken_as_resolved": "26%"}, "refractive index": {"bar": "missed, with an error in a change of 4.1% among films, against a bar of 3.5% and 19% for predicting no change", "least_change_taken_as_resolved": "7%"}, "dielectric constant κ": {"bar": "missed, with an error in a change of 37% (45% among films), against a bar of 15% and 90% for predicting no change", "least_change_taken_as_resolved": "57%"}, "Tauc gap": {"bar": "missed, with an error in a change of 23%, against a bar of 9% and 39% for predicting no change", "least_change_taken_as_resolved": "26%"}, "mean bond length": {"bar": "missed, with an error in a change of 2.7% among films, against a bar of 2% and 22% for predicting no change", "least_change_taken_as_resolved": "4%"}, "mean coordination number": {"bar": "missed, with an error in a change of 13% (15% among films), against a bar of 10% and 69% for predicting no change", "least_change_taken_as_resolved": "17%"}}}, "atoms_in_the_cell": {"O": 66, "Si": 23, "Zn": 4, "Zr": 8}, "density_g_per_cm3": 3.002, "youngs_modulus_gpa": 62.845, "mean_coordination": 4.257, "mean_bond_length_angstrom": 1.766, "formation_energy_ev_per_atom": -2.989, "bulk_modulus_gpa": 42.914, "shear_modulus_gpa": 25.019, "failures": [], "structure_from_the_learned_potential": {"cubic_cell_side_angstrom": 11.476, "positions_angstrom": {"O": [[1.623, 9.81, 5.592], [7.006, 4.248, 4.517], [6.305, 7.523, 9.617], [1.532, 7.419, 8.12], [6.319, 0.101, 10.644], [2.866, 0.824, 3.624], [3.506, 4.55, 9.585], [9.825, 2.65, 0.811], [0.395, 7.84, 0.598], [7.79, 6.547, 0.659], [1.385, 5.313, 2.125], [10.822, 10.649, 3.952], [5.108, 3.664, 7.659], [7.725, 9.453, 3.42], [9.037, 3.425, 7.389], [1.545, 0.953, 6.342], [11.375, 10.698, 7.35], [3.43, 4.306, 0.749], [0.273, 1.64, 3.809], [0.601, 8.225, 3.551], [3.318, 7.715, 3.1], [5.166, 2.877, 10.826], [10.025, 0.932, 5.705], [6.425, 4.559, 1.948], [3.68, 8.118, 9.668], [7.448, 1.865, 1.541], [1.862, 7.15, 5.566], [9.665, 4.533, 5.173], [1.371, 0.903, 9.543], [6.465, 0.498, 7.157], [10.025, 3.297, 9.84], [5.498, 10.817, 3.875], [9.327, 1.216, 3.147], [9.439, 8.243, 1.768], [6.708, 9.675, 5.922], [5.085, 2.838, 3.44], [2.15, 3.016, 4.951], [0.953, 3.775, 0.003], [2.501, 3.065, 7.631], [5.082, 9.526, 0.263], [3.971, 8.015, 6.822], [6.8, 9.594, 8.458], [2.906, 7.213, 0.357], [7.668, 2.215, 9.263], [11.061, 7.626, 9.713], [7.891, 4.063, 11.287], [8.671, 7.666, 8.112], [4.7, 0.555, 1.101], [5.603, 7.26, 1.811], [8.799, 10.6, 7.191], [3.2, 5.529, 7.185], [10.136, 5.397, 0.039], [1.563, 9.869, 10.356], [10.985, 8.231, 5.966], [4.835, 5.578, 3.73], [8.917, 3.822, 2.817], [8.552, 8.646, 10.505], [8.377, 6.282, 3.664], [10.676, 5.492, 7.405], [5.536, 5.421, 11.149], [3.757, 11.307, 10.193], [9.948, 1.157, 8.351], [2.01, 2.781, 2.252], [5.807, 8.046, 4.135], [0.081, 3.186, 6.589], [2.477, 10.61, 7.99]], "Si": [[9.604, 3.929, 11.283], [5.775, 4.281, 3.438], [7.671, 8.335, 9.199], [4.772, 7.134, 3.239], [2.701, 7.067, 6.969], [8.878, 2.362, 2.132], [0.902, 8.399, 5.159], [1.895, 4.05, 1.27], [1.423, 10.878, 6.789], [6.937, 5.192, 0.562], [2.285, 11.076, 9.55], [1.569, 2.574, 6.406], [10.489, 0.691, 4.155], [3.641, 4.199, 7.961], [10.054, 0.118, 7.107], [10.271, 4.164, 6.615], [7.186, 10.573, 7.175], [1.813, 2.053, 3.672], [6.407, 9.586, 4.359], [8.504, 4.729, 4.09], [9.16, 2.507, 8.701], [4.351, 4.254, 10.92], [4.921, 11.055, 11.284]], "Zn": [[5.029, 8.434, 8.239], [6.094, 2.163, 7.722], [1.054, 2.378, 10.409], [10.411, 9.206, 2.992]], "Zr": [[4.849, 7.654, 11.193], [6.822, 1.914, 11.113], [9.91, 7.408, 11.417], [1.651, 7.943, 10.225], [1.67, 7.226, 2.053], [4.706, 0.922, 3.026], [7.633, 7.652, 2.508], [10.646, 7.397, 7.734]]}}, "structure_relaxed_by_dft": {"cubic_cell_side_angstrom": 11.421, "positions_angstrom": {"O": [[1.618, 9.735, 5.539], [6.948, 4.266, 4.535], [6.246, 7.422, 9.555], [1.517, 7.407, 8.025], [6.393, 0.045, 10.517], [2.921, 0.779, 3.547], [3.464, 4.558, 9.521], [9.71, 2.564, 0.865], [0.38, 7.802, 0.547], [7.734, 6.515, 0.624], [1.386, 5.275, 2.126], [10.732, 10.576, 4.014], [5.109, 3.672, 7.64], [7.808, 9.431, 3.4], [9.018, 3.366, 7.402], [1.525, 0.916, 6.322], [11.354, 10.575, 7.373], [3.395, 4.231, 0.725], [0.296, 1.576, 3.818], [0.543, 8.2, 3.469], [3.28, 7.782, 3.035], [5.142, 2.84, 10.7], [9.998, 0.908, 5.779], [6.368, 4.569, 1.97], [3.656, 8.164, 9.594], [7.32, 1.846, 1.677], [1.816, 7.084, 5.466], [9.598, 4.534, 5.193], [1.445, 0.935, 9.443], [6.486, 0.532, 7.175], [10.015, 3.241, 9.858], [5.62, 10.886, 3.807], [9.243, 1.237, 3.265], [9.375, 8.214, 1.71], [6.742, 9.68, 5.875], [4.98, 2.907, 3.456], [2.185, 2.955, 4.917], [0.882, 3.744, 0.009], [2.509, 3.028, 7.595], [5.109, 9.467, 0.281], [3.945, 7.969, 6.707], [6.704, 9.512, 8.402], [2.874, 7.132, 0.296], [7.643, 2.186, 9.293], [10.984, 7.612, 9.626], [7.837, 3.998, 11.284], [8.576, 7.585, 8.033], [4.837, 0.636, 0.986], [5.553, 7.222, 1.768], [8.779, 10.5, 7.273], [3.161, 5.489, 7.1], [10.074, 5.349, 0.094], [1.54, 9.853, 10.309], [10.886, 8.183, 5.876], [4.795, 5.648, 3.75], [8.862, 3.831, 2.833], [8.487, 8.604, 10.422], [8.318, 6.292, 3.65], [10.637, 5.452, 7.424], [5.492, 5.37, 11.093], [3.797, 11.219, 10.115], [9.948, 1.112, 8.407], [1.978, 2.721, 2.219], [5.796, 8.127, 4.034], [0.098, 3.166, 6.541], [2.52, 10.52, 7.936]], "Si": [[9.556, 3.87, 11.297], [5.712, 4.332, 3.462], [7.591, 8.255, 9.135], [4.728, 7.185, 3.202], [2.668, 7.024, 6.866], [8.78, 2.342, 2.215], [0.863, 8.35, 5.072], [1.86, 4.002, 1.257], [1.441, 10.781, 6.756], [6.883, 5.155, 0.567], [2.312, 11.021, 9.487], [1.58, 2.536, 6.371], [10.436, 0.681, 4.22], [3.627, 4.185, 7.906], [10.038, 0.069, 7.166], [10.229, 4.132, 6.617], [7.165, 10.533, 7.178], [1.836, 1.991, 3.643], [6.475, 9.623, 4.31], [8.446, 4.745, 4.103], [9.133, 2.457, 8.724], [4.313, 4.206, 10.838], [4.986, 10.974, 11.17]], "Zn": [[4.956, 8.447, 8.144], [6.12, 2.188, 7.801], [0.97, 2.391, 10.286], [10.228, 9.194, 3.011]], "Zr": [[4.813, 7.601, 11.106], [6.759, 1.854, 11.15], [9.845, 7.362, 11.335], [1.63, 7.923, 10.124], [1.639, 7.197, 2.007], [4.762, 0.998, 2.942], [7.575, 7.635, 2.455], [10.553, 7.375, 7.661]]}}, "run_times": ["melt and quench on the learned potential PET-MAD-S 1.6 (with VASP's single points, to correct its pressure), 6 runs (99 to 101 atoms): 6,332 to 6,980 s each on 4 vCPUs (AMD EPYC).", "r²SCAN+rVV10 relaxation in VASP, 6 runs (99 to 101 atoms): 484 to 3,423 s each on 16 vCPUs (AMD EPYC).", "r²SCAN response to a field in VASP, 4 runs (99 to 101 atoms): 1,276 to 2,604 s each on 16 vCPUs (AMD EPYC, Intel Xeon).", "r²SCAN+rVV10 force constants in VASP, 4 runs (99 to 101 atoms): 901 to 1,151 s each on 16 vCPUs (AMD EPYC, Intel Xeon).", "r²SCAN+rVV10 elastic constants in VASP, 6 runs (99 to 101 atoms): 1,491 to 2,845 s each on 16 vCPUs (AMD EPYC, Intel Xeon).", "HSE06 levels in VASP, 4 runs (99 to 101 atoms): 169 to 334 s each on 16 vCPUs (AMD EPYC, Intel Xeon).", "r²SCAN optical spectrum in VASP, 4 runs (99 to 101 atoms): 429 to 939 s each on 16 vCPUs (AMD EPYC, Intel Xeon).", "r²SCAN response to a field in VASP (again, by damped steps, as the Born charges had missed their sum rule), 2 runs (99 to 101 atoms): 1,734 to 1,912 s each on 16 vCPUs (Intel Xeon)."]}